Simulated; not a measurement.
{"formula": "Pd2PtAu", "space_group": "P4/mmm", "property": "phonon-limited electrical resistivity", "method": {"name": "An attempt at harmonic phonons and their coupling to the electrons by linear response in r²SCAN, without spin–orbit coupling, and then at the Boltzmann equation, whose result our own script scales to the converged plasma energy", "program": "dft", "known_error": "In our tests it gave 0.35 to 1.6 times the measured resistivities of 37 compounds, and typically 0.85 times."}, "notes": ["Its metals are perfectly ordered here, and a real alloy of them may not be. The resistivity is the ordered model's. Scattering by disorder is left out, and can far outweigh the phonons', so the disordered alloy's may be many times higher.", "The remaining notes are on the crystal's structure and ground state.", "The magnetic orders were compared without spin–orbit coupling, which is strong on Pt, and can change which is lowest."], "caution": "Some of these results are doubtful; see the notes after them.", "structure": {"cell": {"a": 2.805, "c": 7.949}, "sites": [["Pd", "2g", 0, 0, 0.2425], ["Pt", "1c", 0.5, 0.5, 0], ["Au", "1d", 0.5, 0.5, 0.5]], "relaxed_in": "r²SCAN", "starting_structure": "a calculated one from the Alexandria database"}, "values": {"resistivity_300K_microohm_cm": null}, "ground_state": {"method": "r²SCAN", "program": "dft", "energy_above_hull_meV_per_atom": 24, "magnetic_order": "ferromagnetic", "kind_of_order_is_decided_in_this_method": false}, "notes_on_the_results": {"notes": ["No value is given. The ground state has moments, which a run in PBEsol didn't keep, and this calculation is of the crystal without them.", "The run's numbers follow all the same. They may be far off.", "The DFT code relaxed the crystal again in r²SCAN, where its volume is 0.2% smaller. Linear response gave its harmonic phonons and their coupling to the electrons, on a mesh that stands for a supercell 12 Å wide. The electrons' smearing of 0.4 eV, with which the phonons were calculated, can hide a weak charge-density wave. For the sums over the Fermi surface, the phonons and their coupling were interpolated onto a much denser mesh.", "By the Boltzmann equation, phonons give a perfect crystal 14.7 μΩ cm at 300 K, as the inverse of its mean conductivity. It is 14.1 in the plane of a and b, and 15.9 along c.", "Carriers, in r²SCAN: a plasma energy of 5.97 eV, 1.74 states per eV per atom at the Fermi level, and a root mean square speed of 0.35 × 10⁶ m/s. The plasma energy is a root mean square over directions. It is 6.19 in the plane of a and b, and 5.50 along c. The density of states is averaged over much less than 0.1 eV, and a mean over that range differs from it.", "Scattering: λ = 0.44, and λ_tr = 0.48 with each collision counted by how much it turns the current. Half of λ_tr comes from phonons under 12.9 meV. The lifetime, by Drude's formula, is 9.36 fs.", "In μΩ cm, the resistivity is 1207 λ_tr over the square of the plasma energy in eV, times 0.98 for how fully 300 K excites the phonons, and times 0.92 for the rest: the current favours the states that scatter least, and the bands change within kT of the Fermi level. With only the temperature and the phonons' excitation changed, as in Ziman's formula, it rises by 0.350% per K at 300 K, and falls to 2.75 μΩ cm at 77 K, where that formula errs high. Half of the resistivity at 77 K comes from phonons under 12.1 meV.", "The mean free path, weighted by the current, is 6.90 nm. A square wire 8 nm wide along a, the best of three directions at right angles, would have 20.8 μΩ cm, if its walls scatter every electron diffusely. Wires in other directions may differ: in our two tests on cubic metals, they gave up to 7% more in NiAl, and about twice as much in ReO₃.", "By Drude's formula, the resistivity is scaled from the plasma energy on the Fermi surface's mesh to the converged one. The mean free path isn't scaled, and its change with the mesh isn't given. With an eighth of the points on the mesh for the Fermi surface, the resistivity comes out 2% lower, and the wire's differs by 1%. The full mesh's density of states is within 3% of the converged one. The phonons' own mesh wasn't refined. At q = (0, 0, 0.5), q = (0.5, 0, 0), q = (0.5, 0, 0.5) and q = (0.5, 0.5, 0) in the reciprocal axes of the cell that is given, where a distortion would double the primitive cell, the phonons are merely interpolated, so an instability there could be missed.", "The Fermi level lies on a narrow peak, where the density of states is 27% above its mean over about 0.2 eV either way. The smeared phonons don't feel that peak, and scattering would wash it out, so λ may be too high. Spin fluctuations are left out, and if they are strong here they would add to the resistivity. Spin–orbit coupling is left out, which may matter with Pt and Au.", "The remaining notes are on the crystal's structure and ground state.", "The magnetic order is undecided, since the lowest states are too close to rank with confidence. DFT often gives a metal weak moments that the real one lacks, so this one's may not be real.", "Spin–orbit coupling takes the ground state's density of states at the Fermi level from 0.97 to 1.31 per eV per atom. So large a change may come from a sharp peak, and is then unreliable.", "Spin–orbit coupling takes the ground state's largest spin moment from 0.32 to 0.09 μB."]}, "run_times": {"this_property": ["r²SCAN single point (4 atoms, 128 k-points): 4 s on 4 vCPUs (Intel Xeon).", "r²SCAN relaxation (4 atoms, 588 k-points, 6 steps): 12 s on 4 vCPUs (Intel Xeon).", "r²SCAN relaxation (4 atoms, 3,380 k-points, 5 steps): 14 s on 16 vCPUs (Intel Xeon).", "r²SCAN DFPT electron–phonon coupling with its ground state, Boltzmann resistivity and Eliashberg equations (4 atoms, 486 k-points, 18-point q-mesh, 18,000-point fine k- and q-mesh): 1.8 h on 16 vCPUs (Intel Xeon).", "Together these used 29 vCPU-hours."]}}